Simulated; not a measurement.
{"title": "F₂ breaking the Si–Ge dimer bond of (*Ge)₂(*GeF)SiF, on Si₀.₅Ge₀.₅(100)-(2×1), with one F on each dimer atom, at site 4", "sort": "cleavage of a dimer bond", "process": "chemical etching, by neutral molecules or atoms in a vacuum, with no ions, light or solvent", "equation": "(*Ge)₂(*GeF)SiF + F₂(g) → (*Ge)₂SiF₂ + *GeF₂", "notation": "A star marks an atom that is bound to the rest of the solid, a dot a dangling bond, and (g) one molecule or atom in the gas.", "surface": "Si₀.₅Ge₀.₅(100)-(2×1), with one F on each dimer atom. It was made from the H-ended face, with F in place of each H.", "molecules": ["F₂, fluorine"], "series": [{"series": "A molecule breaks one of a surface atom's bonds (the proton's relay: none; the surface: Si₀.₅Ge₀.₅(100)-(2×1), with one F on each dimer atom; the site: 4; the bond: to *GeF (a dimer bond); the atom's end groups: F; the atom's bonds to the solid: 3)", "what_changes": "the etchant", "here": "F₂"}, {"series": "A molecule breaks one of a surface atom's bonds (the etchant: F₂; the proton's relay: none; the surface: Si₀.₅Ge₀.₅(100)-(2×1), with one F on each dimer atom; the site: 4; the atom's end groups: F; the atom's bonds to the solid: 3; the kind of bond: one to the solid)", "what_changes": "the bond", "here": "to *GeF (a dimer bond)"}, {"series": "A molecule breaks one of a surface atom's bonds (the etchant: F₂; the proton's relay: none; the atom's end groups: F; the atom's bonds to the solid: 3; the kind of bond: one to the solid)", "what_changes": "the surface and its site, and where an atom has unlike bonds the one that breaks", "here": "Si₀.₅Ge₀.₅(100)-(2×1), with one F on each dimer atom; site 4; (*Ge)₂(*GeF)SiF; bond to *GeF (a dimer bond)"}, {"series": "A molecule breaks one of a surface atom's bonds (the etchant: F₂; the proton's relay: none; the surface: Si₀.₅Ge₀.₅(100)-(2×1), with one F on each dimer atom; the site: 4; the atom's end groups at first: F; the kind of bond: one to the solid; the earlier steps' gas: F₂)", "what_changes": "the number of earlier steps on that atom, and where an atom has unlike bonds the one that breaks", "here": "0, (*Ge)₂(*GeF)SiF, bond to *GeF (a dimer bond)"}, {"series": "A molecule breaks one of a surface atom's bonds (the etchant: X₂; the proton's relay: none; the surface: Si₀.₅Ge₀.₅(100)-(2×1), with one X on each dimer atom; the site: atom 53, (*Ge)₂(*GeX)SiX; the bond: to *GeX (a dimer bond); the atom's end groups: X; the atom's bonds to the solid: 3)", "what_changes": "the halogen X", "here": "F"}], "method": {"slab": "The slab was cut from the bulk crystal, with 7 atomic layers and an H-capped back. The lowest 2 layers and their H are held. For this record DFT relaxed all but the 32 held atoms of the slab's 80 (Ge₂₈Si₂₈H₁₆F₈), in a periodic cell of 11.07 by 11.07 Å at 90° (1.22 nm²) that is 25 Å high.", "dft": "Plane-wave PAW DFT, with a cutoff of 570 eV (around which the plane waves fade out), a 2×2 mesh of k-points shifted from Γ by 0.5 and 0.5 of a step, Gaussian smearing of 0.01 eV and a dipole correction. Each gas is one molecule in a box, at the same cutoff. Structures were converged on r²SCAN+rVV10's own forces, to 0.03 eV/Å unless a doubt says otherwise, by our optimiser, in which a learned potential only chooses the next point. Each energy is then a single point with a search for lower electronic states, magnetic ones included. The values in HSE06-D3(BJ), rev-vdW-DF2, RPBE and ωB97M-V are such single points on r²SCAN+rVV10's structures, and not those methods' own minima or saddles. RPBE has no dispersion term, so can put a state that dispersion binds, as it does a large adsorbed molecule, far too high.", "search": "Paths were searched with the potential PET-MAD (PET-MAD-S 1.6, learned from r²SCAN without spin), with D3(BJ) added. From 1 choice of reacting atoms it relaxed 80 poses with the bonds half made, tried to climb from 16 of them to saddles, and drove the bonds from 26 other starts, and found 1 path. One of the lowest paths was then tried in DFT. A path, or another reaction altogether, may exist. Beside those counts, a second search from 36 new starts, with another learned potential, offered DFT no further path. Paths that begin after some other reaction were refused. That was so for 16 of the first search's tries, so another reaction may come first. Products with no other broken bond were also sought from every side of the bond. DFT also relaxed an adsorbed form that an earlier search had met on this surface, for this step or another. That gave the adsorbed complex. In a further try DFT led the etchant to the bond along 1 open line, which PET-MAD had helped to choose. On a line, one of the etchant's atoms was held near points 0.2 Å apart while the rest relaxed roughly, and was then let go. Saddles were sought freely from the humps of any line that ended as asked. Of 1 start, none gave the step's new bonds with no other change, and 1 took the etchant to another atom or bond.", "zero_point_terms": "They are harmonic, from the vibrations of 12 atoms at and around the reacting bonds, with all the others held.", "warnings": "The optimiser's points go through the program's interface for dynamics, which can warn of a trajectory's energy whenever the search jumps to an unrelated structure. A real change of electronic state at a given structure shows against its single point, and is then listed as a doubt."}, "known_errors": ["Where 17 saddles from the same search were set against experiments, mostly for small molecules on silicon and metals, r²SCAN+rVV10's energy from the gas was off by 0.38 eV on average (70% of their mean size), and too low in 16. Against seven measured activation energies of eliminations from silanes, halodisilanes and germanes in the gas, r²SCAN+rVV10 with zero-point terms was off by 0.18 eV on average (8%), and missed our mark on the changes between like reactions (0.28 eV off, or about 100% of their mean size). On those molecules ωB97M-V (7%) and CCSD(T) (5%) met our marks. The highest step of one atom's removal didn't predict the measured activation energies of eight whole etches of Si and SiO₂, and missed our mark. Three of those, all by halogens or their atoms, had a stage for which no path to a stable product was found, and the other five were off by 0.8 eV on average (about 80%).", "In a random 44 steps with a whole barrier, a harder search from another seed moved that by a mean 0.04 eV (3%), and lowered no highest saddle by over 0.05 eV, but in two it found only a barrier 0.3 or 0.5 eV (5 or 48%) higher. Of eight with a partial or stray path, it lowered one by 1.05 eV (75% of those barriers' mean). Of 11 with no barrier, it gave a saddle in one. ", "Energies are electronic ones, extrapolated to no smearing, with no zero-point, thermal or entropy terms and no spin–orbit coupling. They hold for this slab and coverage, and the slab's size wasn't varied for this case."], "doubts": ["In this step both of the molecule's halves form new bonds. A step in which one atom is taken and the rest escapes as a radical wasn't searched, and may be easier.", "The alloy is one random arrangement, with each layer half Ge and every dimer Si–Ge, whereas Ge gathers at a real face."], "reacting_bonds": {"mechanism_searched": "The reacting Si atom gains F, and the Ge atom from which it parts gains F.", "where_the_product's_search_began": "directly", "bonds_to_form": ["Si53–F81", "Ge50–F82"], "bonds_to_break": ["F81–F82", "Si53–Ge50"]}, "outcome": "No path for this step was found, so the barrier is unknown. The search ended thus: “A fragment took another site first.” The product is the lowest that a separate search with the potential found, relaxed by DFT.", "values": [{"quantity": "barrier", "definition": "No path was found.", "eV": null}, {"quantity": "adsorption energy", "definition": "The energy of the adsorbed complex less that of the reactants apart. It's negative where the gas binds, before it reacts. Only places near the reacting sites were searched.", "eV": {"r²SCAN+rVV10": -0.29, "HSE06-D3(BJ)": -0.06, "rev-vdW-DF2": -0.2, "RPBE": 0.15}, "agreement": "The slab's 3 methods with dispersion agree on the sign, and span 0.23 eV, or 79% of r²SCAN+rVV10's value. RPBE, without dispersion, has the opposite sign to r²SCAN+rVV10.", "zero_point_term_to_add_eV": {"r²SCAN+rVV10": 0.02}}, {"quantity": "reaction energy", "definition": "The energy of the surface after the step less that of the reactants apart. It's negative where the step releases energy.", "eV": {"r²SCAN+rVV10": -7.71, "HSE06-D3(BJ)": -7.41, "rev-vdW-DF2": -7.2, "RPBE": -6.51, "ωB97M-V": -7.79}, "agreement": "The slab's 4 methods with dispersion agree on the sign, and span 0.59 eV, or 8% of r²SCAN+rVV10's value. RPBE, without dispersion, has the same sign as r²SCAN+rVV10.", "zero_point_term_to_add_eV": {"r²SCAN+rVV10": 0.07}}], "states": {"about": "All of these are r²SCAN+rVV10's, unless a key names another method. An atom's number is its place in the cell, and a bonded neighbour is any atom within about 1.3 times the sum of the covalent radii, which at a saddle can be a mere contact. Energies count from the surface before the step, with any arriving gas far away. Bader's charges are left out where their basins were doubtful, and on a slab with covalent bonds between like atoms, where their signs can mislead. Löwdin's are on another scale, and are too positive by the electrons that their orbitals miss, as their mean shows. A slab's gap and edges are those of the whole thin slab at its k-points, surface states and underside included, so they aren't the material's own. Those points omit Γ, so they can overstate even the slab's gap, and serve only to compare states. Where a molecule has no bound empty level, its LUMO is a state of its box. The dipole is the whole cell's, and is positive where its positive end is on top.", "in_order": [{"state": "the surface before the step", "is": "a minimum", "lengths_Å": {"Si53–Ge50": 2.46}, "bonded_neighbours_Å": {"Ge50": "F74 1.74, Si47 2.40, Si42 2.41, Si53 2.46", "Si53": "F77 1.59, Ge46 2.38, Ge45 2.39, Ge50 2.46"}, "loewdin_charges_e": {"Ge50": 0.53, "Si53": 0.78, "mean of all atoms": 0.04}, "gap_eV": {"r²SCAN+rVV10": 1.4, "HSE06-D3(BJ)": 1.82}, "band_edges_from_the_vacuum_eV": {"r²SCAN+rVV10": {"highest_filled": -7.02, "lowest_empty": -5.61}, "HSE06-D3(BJ)": {"highest_filled": -7.36, "lowest_empty": -5.54}}, "dipole_e_Å": -1.38}, {"state": "the arriving gas", "is": "a molecule of F₂", "lengths_Å": {"F81–F82": 1.4}, "bonded_neighbours_Å": {"F81": "F82 1.40", "F82": "F81 1.40"}, "loewdin_charges_e": {"F81": 0.02, "F82": 0.02, "mean of all atoms": 0.02}, "homo_lumo_gap_eV": {"r²SCAN+rVV10": 4.73, "HSE06-D3(BJ)": 7.19}}, {"state": "the adsorbed complex", "is": "a minimum off the path, the lowest that was found with the gas whole, which may lie at another site", "energy_eV": -0.29, "lengths_Å": {"F81–F82": 1.42, "F81–F78": 2.38, "F82–F80": 2.39}, "bonded_neighbours_Å": {"F78": "Ge54 1.75", "F80": "Ge56 1.75", "F81": "F82 1.42", "F82": "F81 1.42"}, "loewdin_charges_e": {"F78": -0.45, "F80": -0.45, "F81": 0.0, "F82": 0.0, "mean of all atoms": 0.04}, "gap_eV": {"r²SCAN+rVV10": 1.0, "HSE06-D3(BJ)": 1.82}, "dipole_e_Å": -1.37}, {"state": "the surface after the step", "is": "a minimum", "energy_eV": -7.71, "lengths_Å": {"Si53–F81": 1.58, "Ge50–F82": 1.72, "F81–F82": 2.66, "Si53–Ge50": 4.22}, "bonded_neighbours_Å": {"Ge50": "F82 1.72, F74 1.77, Si47 2.39, Si42 2.40", "Si53": "F81 1.58, F77 1.59, Ge46 2.37, Ge45 2.37", "F81": "Si53 1.58", "F82": "Ge50 1.72"}, "loewdin_charges_e": {"Ge50": 1.04, "Si53": 1.31, "F81": -0.44, "F82": -0.44, "mean of all atoms": 0.04}, "gap_eV": {"r²SCAN+rVV10": 1.4, "HSE06-D3(BJ)": 1.83}, "band_edges_from_the_vacuum_eV": {"r²SCAN+rVV10": {"highest_filled": -7.02, "lowest_empty": -5.62}, "HSE06-D3(BJ)": {"highest_filled": -7.37, "lowest_empty": -5.54}}, "dipole_e_Å": -1.4}]}, "structures": {"about": "Positions in Å of the reacting groups and the atoms that hold them, with the vacuum along +z. The minima and saddles are r²SCAN+rVV10's. The slab is periodic in its plane, so two bonded atoms may be printed a cell apart.", "the surface before the step": "Si42 6.96 6.85 13.84; Ge45 9.67 4.22 13.86; Ge46 12.37 6.95 13.94; Si47 9.76 9.64 13.92; Ge50 8.81 7.77 15.08; Si53 10.54 6.03 15.15; F74 8.31 8.20 16.69; F77 10.88 5.62 16.65", "the surface after the step": "Si42 6.91 6.82 13.83; Ge45 9.66 4.17 13.83; Ge46 12.40 6.96 13.93; Si47 9.80 9.71 13.90; Ge50 8.17 8.42 15.10; Si53 11.14 5.41 15.20; F74 6.92 9.63 15.40; F77 12.19 4.36 15.79; F81 10.39 6.08 16.42; F82 8.55 7.98 16.72"}, "run_times": ["r²SCAN+rVV10 relaxation, with the learned potential PET-MAD choosing the steps, 9 runs (80 to 82 atoms): 42 to 316 s each on 16 vCPUs (AMD EPYC, AMD EPYC 9755, Intel Xeon, Intel Xeon 6975P-C, Intel Xeon Platinum 8488C).", "r²SCAN+rVV10 single point, with a search for lower electronic states, 12 runs (80 to 82 atoms): 64 to 330 s each on 16 vCPUs (AMD EPYC, AMD EPYC 9755, Intel Xeon).", "search for the step's paths with the learned potential PET-MAD and D3(BJ), 2 runs (82 atoms): 1,205 to 3,002 s each on 16 vCPUs (AMD EPYC, Intel Xeon).", "starts for a second search with the learned potential PET-MAD and D3(BJ), 2 runs (82 atoms): 165 to 394 s each on 8 vCPUs (AMD EPYC).", "searches for saddles and their ends with a learned potential, and not DFT, 2 runs (82 atoms): 120 to 157 s each on one shared H100.", "r²SCAN+rVV10 relaxation of a molecule in the DFT code, with the learned potential PET-MAD choosing the steps (2 atoms): 16 s on 8 vCPUs (AMD EPYC).", "r²SCAN+rVV10 single point of a molecule in the DFT code, with a search for lower electronic states (2 atoms): 18 s on 8 vCPUs (AMD EPYC).", "r²SCAN+rVV10 search for saddles and their ends in the DFT code, with the learned potential PET-MAD choosing the steps, 2 runs (82 atoms): 2,886 to 3,671 s each on 16 vCPUs (AMD EPYC, AMD EPYC 9755).", "search for the lowest product with the learned potential PET-MAD and D3(BJ) (82 atoms): 190 s on 16 vCPUs (Intel Xeon).", "rev-vdW-DF2 single point of a molecule in the DFT code, with a search for lower electronic states (2 atoms): 8 s on 8 vCPUs (AMD EPYC).", "RPBE single point of a molecule in the DFT code, with a search for lower electronic states (2 atoms): 5 s on 8 vCPUs (AMD EPYC).", "HSE06-D3(BJ) single point of a molecule in the DFT code, with a search for lower electronic states (2 atoms): 14 s on 8 vCPUs (AMD EPYC).", "ωB97M-V single point of a molecule in the DFT code, with a search for lower electronic states (2 atoms): 33 s on 8 vCPUs (AMD EPYC).", "rev-vdW-DF2 single point, with a search for lower electronic states, 4 runs (80 to 82 atoms): 61 to 199 s each on 16 vCPUs (AMD EPYC, AMD EPYC 9755).", "RPBE single point, with a search for lower electronic states, 4 runs (80 to 82 atoms): 47 to 124 s each on 16 vCPUs (AMD EPYC, Intel Xeon 6975P-C).", "HSE06-D3(BJ) single point, with a search for lower electronic states, 2 runs (80 atoms): 19 to 24 s each on one H200.", "ωB97M-V single point, with a search for lower electronic states (80 atoms): 57 s on one H200.", "HSE06-D3(BJ) single point, with a search for lower electronic states (82 atoms): 1,313 s on 16 vCPUs (AMD EPYC 9755).", "ωB97M-V single point, with a search for lower electronic states (82 atoms): 1,796 s on 16 vCPUs (AMD EPYC).", "r²SCAN+rVV10 force constants by finite differences in the DFT code, 7 runs (80 to 82 atoms): 1,393 to 1,846 s each on 16 vCPUs (AMD EPYC 9755, Intel Xeon 6975P-C).", "r²SCAN+rVV10 force constants by finite differences in the DFT code (2 atoms): 20 s on 8 vCPUs (AMD EPYC).", "HSE06-D3(BJ) single point, with a search for lower electronic states (82 atoms): 23 s on one H100.", "rev-vdW-DF2 single points on 3 structures in the DFT code, with a search for lower electronic states (82 atoms): 407 s on 16 vCPUs (Intel Xeon 6975P-C).", "RPBE single points on 3 structures in the DFT code, with a search for lower electronic states (82 atoms): 444 s on 16 vCPUs (AMD EPYC 9755).", "HSE06-D3(BJ) single points on 3 structures in the DFT code, with a search for lower electronic states (82 atoms): 68 s on one H100.", "search for open lines to the bond with the learned potential PET-MAD and D3(BJ) (82 atoms): 490 s on 16 vCPUs (AMD EPYC).", "r²SCAN+rVV10 search for a direct attack in the DFT code, with the learned potential PET-MAD choosing the steps (82 atoms): 712 s on 16 vCPUs (AMD EPYC).", "search for an intact product with the learned potential PET-MAD and D3(BJ) (82 atoms): 389 s on 16 vCPUs (AMD EPYC)."]}